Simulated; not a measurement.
{"material": "amorphous SiO₂/largely crystalline HfO₂ with an oxide layer of 75% Y and 25% P", "family": "dipole layers between amorphous silica and largely crystalline hafnia", "design": {"dopant": "P", "codopant": "Y", "share": 75}, "added_cations_1e14_per_cm2": {"P": 1.81, "Y": 5.44}, "method": "Learned potentials made this structure. NEP89 quenched the two films, and PET-MAD relaxed them, and then, with every mass set to 25 u, melted the middle of the stack at 5000 K, held it at 3200 K for 4.5 ps, cooled it to 1400 K in 9 ps and then to 100 K, and relaxed it. r²SCAN at 500 eV (PAW, Γ point, dipole correction) then relaxed it for up to 12 steps, towards 0.12 eV/Å. Atoms tagged 0 stayed where the potentials put them, and those tagged 2 moved as one body. The undoped stacks' and crystalline oxides' values were calculated beforehand in the DFT code, with the same PAW files. A threshold shift is the vacuum step of a blank, which is the same stack with a layer of HfO₂, less this stack's. In trials with P alone, no chain of bonds joined the silica to the hafnia in 3 of 16 cells. The shift of such a cell is that of two separate faces with the oxide between them, and not of a bonded gate stack.", "check_against_measurements": "This method missed its check: for six elements, differences between mean shifts were 0.32 V off, where 0.25 was allowed and predicting no change gives 0.44. That supports a large change's direction, and not its size. The other quantities are unchecked. No measured shift was compared for P. Measured with Y alone, in other stacks: −0.14 V for 0.1 nm of its oxide, and −0.22 V for 0.7 nm (Zheng et al., IEEE Transactions on Electron Devices, 2022).", "limits": "There is no silicon channel, gate metal or fixed charge, and the layer was put at the interface by hand. The potentials have no explicit long-range electrostatics. PET-MAD's energies favour large dipoles more than r²SCAN's do, so it probably exaggerates differences between layers. The slab's free faces can set its gap. The melt's height is fixed by an assumed volume for each oxide, which the added thickness mostly repeats.", "note": "This is one small glass. Its step scatters from glass to glass by 0.6 to 1.2 V, depending on the layer, so only the mean of many is a prediction. A state's shares are as the DFT code divides it among the atoms, and another division would give other shares.", "zero_of_the_shifts": "The blank only adds HfO₂ to HfO₂, which should shift nothing, yet its vacuum step lies 0.26 ± 0.05 V from that of the stack with no layer, for an unknown cause. So the zero of these shifts is unsure by about that much, and those from the blank were mostly more negative than the measured ones.", "threshold_shift_of_all_cells_V": {"mean": -0.339, "standard_error": 0.076, "cells": 128, "mean_from_the_stack_with_no_layer": -0.074}, "r2SCAN": {"vacuum_step_hafnia_less_silica_eV": -2.211, "slab_gap_eV": 3.406, "highest_filled_state_shares": {"O": 0.95, "Si": 0.03, "Hf": 0.0, "Y": 0.02, "P": 0.0}, "lowest_empty_state_shares": {"O": 0.4, "Si": 0.0, "Hf": 0.6, "Y": 0.0, "P": 0.0}, "threshold_shift_V": 0.793, "largest_force_left_eV_per_angstrom": 0.104, "dopants": {"P": {"effective_coordination_number": 3.95, "oxygen_bond_angstrom": 1.538, "share_of_its_oxygens_on_Si": 0.0, "share_of_its_oxygens_on_Hf": 0.62}, "Y": {"effective_coordination_number": 5.13, "oxygen_bond_angstrom": 2.246, "share_of_its_oxygens_on_Si": 0.59, "share_of_its_oxygens_on_Hf": 0.41}}, "Si_O_Si_bridges": 39, "oxygens_on_one_Si": 17, "O_O_bonds": 0}, "structure_from_the_learned_potentials": {"cell_angstrom": [10.5, 10.5, 30.0], "elements": "O O O O O O Si O O O O O Si Si O O Si O O Si O O Si Si O O O Si O Si Si O O O O O Si O O O Si O O Si Si Si O Si Si Si Si Si O O Si Si O O O O O Si O O Si O O O O O O O Hf O Hf Hf O Hf Hf Hf O Hf O O O O O O O Hf Hf O Hf Hf O O O O Hf O O O Hf O O O O Hf O O O O O Hf O O O Hf Hf Hf O Hf O O O Hf Hf O O O O O O O O O O Hf Hf O O O Hf O Y P O O Y P O Y O O O O Y O Y Y O O O O O O", "tags": "1101110100001111010000111111010101100110101000101111100111111001100000012111212122221221212121112122112121121112211121111222212211221222212111221111111111111111111111", "positions_angstrom": [[2.549, 0.182, 13.566], [5.67, 8.073, 14.209], [5.738, 10.232, 6.531], [3.813, 4.674, 9.847], [1.152, 6.077, 12.013], [2.181, 2.328, 9.671], [6.43, 6.566, 7.759], [10.074, 8.249, 12.197], [1.25, 0.537, 7.644], [0.655, 1.933, 5.524], [3.642, 8.702, 6.969], [6.142, 5.999, 9.281], [2.331, 1.097, 14.919], [4.703, 6.101, 10.086], [10.087, 1.3, 9.31], [8.636, 10.332, 11.224], [0.728, 7.141, 8.16], [7.339, 5.419, 15.846], [9.621, 7.134, 5.613], [8.644, 1.46, 8.498], [10.139, 5.967, 7.917], [3.02, 0.403, 5.851], [3.428, 3.158, 10.322], [2.827, 0.65, 17.902], [8.237, 8.762, 14.098], [0.846, 10.472, 11.455], [2.178, 8.405, 11.993], [4.042, 3.112, 13.27], [0.461, 9.756, 5.418], [8.583, 10.32, 14.441], [0.999, 1.764, 8.68], [3.143, 3.182, 11.941], [2.16, 6.698, 7.508], [0.825, 7.506, 9.77], [5.922, 1.375, 15.631], [4.944, 6.432, 7.045], [1.363, 0.512, 6.027], [7.759, 2.324, 9.52], [10.218, 7.244, 14.868], [7.773, 0.113, 8.272], [4.481, 0.507, 9.944], [8.379, 9.39, 6.102], [9.714, 4.229, 15.653], [7.14, 9.61, 7.159], [4.124, 10.233, 6.908], [3.674, 7.267, 7.68], [3.083, 0.6, 16.286], [10.28, 2.947, 6.508], [0.909, 7.488, 11.369], [9.212, 7.515, 13.668], [2.29, 10.066, 12.08], [9.918, 10.02, 12.035], [8.294, 6.349, 13.114], [0.056, 8.493, 7.564], [9.87, 8.713, 6.112], [6.523, 1.959, 14.31], [7.954, 2.896, 16.825], [3.352, 0.06, 11.016], [4.711, 2.15, 10.17], [3.166, 2.537, 14.548], [5.432, 2.23, 13.072], [9.252, 5.818, 6.561], [8.962, 2.128, 7.046], [4.823, 6.312, 11.683], [8.129, 4.009, 15.642], [9.746, 4.379, 5.917], [3.961, 7.389, 9.275], [6.796, 8.162, 7.822], [7.65, 5.815, 6.966], [4.055, 0.388, 8.402], [0.745, 3.134, 7.824], [5.826, 10.311, 10.365], [5.205, 6.677, 23.052], [1.403, 9.492, 20.604], [6.096, 2.235, 17.478], [5.892, 5.539, 17.343], [5.204, 2.793, 24.525], [3.36, 8.995, 20.693], [3.455, 4.089, 24.155], [5.334, 8.915, 18.429], [1.705, 2.794, 24.527], [6.956, 9.34, 24.153], [10.455, 0.311, 22.767], [6.955, 2.84, 22.571], [3.636, 1.952, 18.546], [5.208, 8.046, 24.523], [5.205, 10.486, 24.577], [5.123, 9.798, 20.671], [3.453, 2.839, 22.57], [10.424, 3.631, 20.544], [3.455, 9.34, 24.153], [7.286, 9.184, 19.316], [6.953, 4.09, 24.155], [0.122, 0.499, 19.988], [1.663, 1.69, 20.936], [1.886, 4.243, 20.175], [3.455, 0.312, 22.763], [3.342, 9.796, 18.682], [8.703, 6.676, 23.053], [10.458, 8.09, 22.566], [1.626, 3.86, 16.985], [8.783, 0.712, 20.977], [10.455, 9.337, 24.154], [6.482, 7.5, 17.556], [3.456, 5.562, 22.766], [5.287, 1.927, 20.947], [5.83, 3.914, 18.593], [1.705, 6.676, 23.051], [1.242, 0.809, 18.177], [10.067, 2.29, 19.226], [5.219, 3.777, 16.283], [8.706, 8.045, 24.524], [8.705, 10.486, 24.582], [6.692, 3.692, 20.421], [3.803, 5.468, 17.738], [4.638, 8.831, 16.476], [10.456, 2.837, 22.573], [6.854, 0.383, 20.26], [0.416, 7.839, 19.819], [3.442, 2.81, 20.408], [9.965, 9.39, 18.924], [5.206, 1.426, 23.052], [3.456, 8.089, 22.568], [1.705, 5.235, 24.578], [5.205, 5.236, 24.579], [3.279, 4.357, 16.021], [1.705, 1.426, 23.054], [8.706, 2.795, 24.528], [4.274, 7.496, 19.688], [9.262, 6.721, 20.444], [8.701, 5.236, 24.581], [6.954, 5.562, 22.765], [1.926, 6.967, 20.955], [6.959, 8.09, 22.567], [1.705, 8.044, 24.522], [6.958, 0.314, 22.765], [1.706, 10.485, 24.58], [3.009, 5.838, 19.521], [10.454, 4.09, 24.157], [5.9, 0.348, 18.209], [4.471, 4.561, 20.509], [8.57, 4.091, 21.006], [8.707, 1.427, 23.056], [10.453, 5.562, 22.767], [8.34, 8.889, 17.457], [8.881, 5.961, 19.123], [7.288, 2.136, 19.345], [9.253, 6.938, 17.971], [10.455, 2.412, 16.945], [4.559, 7.928, 15.258], [2.123, 5.58, 15.024], [2.922, 6.385, 13.17], [8.69, 0.028, 16.019], [4.375, 4.604, 13.762], [0.852, 1.491, 15.269], [7.499, 0.824, 13.65], [0.477, 5.887, 16.414], [3.204, 8.049, 14.59], [7.066, 1.256, 11.179], [6.285, 6.016, 13.698], [4.79, 6.384, 15.635], [1.453, 6.862, 18.449], [9.907, 4.847, 18.873], [7.418, 5.555, 19.132], [7.399, 3.368, 14.292], [9.934, 0.039, 13.567]]}, "structure_after_r2SCAN": {"cell_angstrom": [10.5, 10.5, 30.0], "elements": "O O O O O O Si O O O O O Si Si O O Si O O Si O O Si Si O O O Si O Si Si O O O O O Si O O O Si O O Si Si Si O Si Si Si Si Si O O Si Si O O O O O Si O O Si O O O O O O O Hf O Hf Hf O Hf Hf Hf O Hf O O O O O O O Hf Hf O Hf Hf O O O O Hf O O O Hf O O O O Hf O O O O O Hf O O O Hf Hf Hf O Hf O O O Hf Hf O O O O O O O O O O Hf Hf O O O Hf O Y P O O Y P O Y O O O O Y O Y Y O O O O O O", "tags": "1101110100001111010000111111010101100110101000101111100111111001100000012111212122221221212121112122112121121112211121111222212211221222212111221111111111111111111111", "positions_angstrom": [[2.565, 0.087, 13.426], [5.766, 8.129, 14.024], [5.738, 10.232, 6.531], [3.83, 4.656, 9.794], [1.13, 5.998, 11.99], [2.2, 2.307, 9.641], [6.43, 6.566, 7.759], [10.104, 8.211, 12.199], [1.25, 0.537, 7.644], [0.655, 1.933, 5.524], [3.642, 8.702, 6.969], [6.142, 5.999, 9.281], [2.354, 1.024, 14.741], [4.697, 6.086, 10.053], [10.086, 1.312, 9.311], [8.644, 10.223, 11.134], [0.728, 7.141, 8.16], [7.387, 5.369, 15.695], [9.621, 7.134, 5.613], [8.644, 1.46, 8.498], [10.139, 5.967, 7.917], [3.02, 0.403, 5.851], [3.456, 3.132, 10.261], [2.859, 0.599, 17.691], [8.386, 8.779, 14.285], [0.876, 10.344, 11.298], [2.2, 8.303, 11.913], [4.096, 3.058, 13.166], [0.461, 9.756, 5.418], [8.722, 10.38, 14.383], [0.999, 1.764, 8.68], [3.16, 3.154, 11.872], [2.16, 6.698, 7.508], [0.799, 7.473, 9.762], [5.944, 1.313, 15.495], [4.944, 6.432, 7.045], [1.363, 0.512, 6.027], [7.766, 2.33, 9.516], [10.307, 7.184, 14.83], [7.773, 0.113, 8.272], [4.518, 0.482, 9.921], [8.379, 9.39, 6.102], [9.745, 4.138, 15.465], [7.14, 9.61, 7.159], [4.124, 10.233, 6.908], [3.674, 7.267, 7.68], [3.101, 0.495, 16.088], [10.28, 2.947, 6.508], [0.902, 7.41, 11.35], [9.276, 7.515, 13.674], [2.309, 9.955, 11.96], [9.95, 9.953, 11.914], [8.317, 6.414, 13.077], [0.056, 8.493, 7.564], [9.87, 8.713, 6.112], [6.56, 1.911, 14.189], [7.955, 2.869, 16.666], [3.373, -0.01, 10.935], [4.738, 2.124, 10.14], [3.218, 2.448, 14.418], [5.465, 2.148, 12.954], [9.252, 5.818, 6.561], [8.962, 2.128, 7.046], [4.826, 6.284, 11.648], [8.158, 3.962, 15.475], [9.746, 4.379, 5.917], [3.961, 7.389, 9.275], [6.796, 8.162, 7.822], [7.65, 5.815, 6.966], [4.055, 0.388, 8.402], [0.745, 3.134, 7.824], [5.851, 10.27, 10.336], [5.228, 6.613, 22.8], [1.428, 9.429, 20.391], [6.104, 2.202, 17.322], [5.911, 5.513, 17.127], [5.228, 2.729, 24.273], [3.402, 8.972, 20.464], [3.478, 4.025, 23.903], [5.396, 8.856, 18.224], [1.728, 2.729, 24.276], [6.979, 9.276, 23.901], [10.478, 0.246, 22.515], [6.978, 2.775, 22.319], [3.676, 1.927, 18.282], [5.231, 7.981, 24.271], [5.228, 10.421, 24.325], [5.183, 9.733, 20.48], [3.476, 2.774, 22.318], [10.437, 3.609, 20.305], [3.478, 9.275, 23.901], [7.355, 9.147, 19.056], [6.976, 4.025, 23.903], [0.167, 0.441, 19.759], [1.738, 1.611, 20.693], [1.918, 4.198, 19.963], [3.478, 0.247, 22.511], [3.395, 9.773, 18.495], [8.726, 6.611, 22.801], [10.482, 8.025, 22.315], [1.606, 3.73, 16.886], [8.817, 0.645, 20.741], [10.478, 9.273, 23.902], [6.544, 7.462, 17.34], [3.479, 5.498, 22.514], [5.283, 1.866, 20.71], [5.859, 3.906, 18.397], [1.728, 6.611, 22.799], [1.278, 0.749, 17.972], [10.093, 2.245, 19.026], [5.235, 3.723, 16.107], [8.729, 7.98, 24.272], [8.728, 10.422, 24.33], [6.71, 3.683, 20.217], [3.819, 5.418, 17.534], [4.702, 8.832, 16.288], [10.479, 2.773, 22.321], [6.89, 0.327, 20.026], [0.432, 7.798, 19.597], [3.468, 2.768, 20.173], [10.0, 9.356, 18.687], [5.229, 1.362, 22.8], [3.479, 8.024, 22.316], [1.728, 5.171, 24.326], [5.228, 5.171, 24.328], [3.255, 4.192, 15.928], [1.728, 1.361, 22.803], [8.73, 2.73, 24.276], [4.306, 7.454, 19.476], [9.275, 6.688, 20.281], [8.724, 5.171, 24.329], [6.977, 5.497, 22.513], [1.929, 6.903, 20.727], [6.982, 8.026, 22.315], [1.728, 7.979, 24.27], [6.981, 0.249, 22.513], [1.729, 10.42, 24.328], [3.042, 5.801, 19.319], [10.477, 4.025, 23.905], [5.935, 0.304, 18.039], [4.508, 4.531, 20.311], [8.598, 4.078, 20.801], [8.73, 1.362, 22.804], [10.476, 5.497, 22.515], [8.409, 8.852, 17.182], [8.875, 5.947, 18.957], [7.304, 2.115, 19.172], [9.274, 6.928, 17.825], [10.39, 2.266, 16.726], [4.65, 7.945, 15.057], [2.177, 5.491, 14.972], [2.929, 6.283, 13.114], [8.893, 0.208, 15.942], [4.43, 4.537, 13.661], [0.89, 1.466, 15.064], [7.583, 0.788, 13.572], [0.498, 5.76, 16.328], [3.287, 8.022, 14.405], [7.112, 1.193, 11.137], [6.294, 6.031, 13.527], [4.893, 6.406, 15.426], [1.482, 6.813, 18.245], [9.897, 4.833, 18.664], [7.414, 5.562, 18.974], [7.423, 3.318, 14.136], [10.005, 0.029, 13.422]]}, "run_times": ["melt and quench of 2 cells with the learned potential PET-MAD, 64 runs (166 atoms): 2,109 to 5,119 s each on 4 vCPUs (AMD EPYC, Intel Xeon).", "r²SCAN relaxation, 128 runs (166 atoms): 110 to 1,414 s each on 16 vCPUs (AMD EPYC, Intel Xeon).", "HSE06 single point, 4 runs (166 atoms): 738 to 1,141 s each on 16 vCPUs (Intel Xeon)."]}